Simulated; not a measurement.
{"formula": "K2Co(CO3)2·4H2O", "space_group": "P2_1/c", "property": "infrared spectrum", "method": {"name": "r²SCAN+U+rVV10 (U = 2.3 eV on Co), from the harmonic vibrations at Γ and the Born charges, with those charges from Berry phases, and with the electronic permittivity in HSE06", "program": "dft", "known_error": "In our tests of r²SCAN on 200 measured infrared and Raman lines of 41 crystals, half of the frequencies were within 1.6% and nine in ten within 7%, soft ones worst, but no intensity was compared with a measurement; none of those tests was on a magnet."}, "notes": ["In our tests HSE06's electronic permittivity was 5% below the measured one in MnO, and 7 to 25% below PBEsol+U's in four oxides.", "By symmetry, the optical modes are 33Ag + 33Bg, seen in Raman spectra alone; and 35Au + 34Bu, seen in infrared spectra alone.", "Only a few kinds of bond are examined in naming a mode's motion, so it may also stretch others.", "The lines are at their harmonic, transverse frequencies. Stability away from Γ wasn't calculated. Intensities are areas, averaged over directions and for a mole of the formula as it's written. A relative one has the largest as 100, and is null where symmetry forbids the line. Brackets give the direction of the field that is absorbed. Only the main shares of the kinetic energy are given.", "The remaining notes are on the crystal's structure and ground state.", "In our tests on oxides, the gap in r²SCAN with a U missed measured ones by 0.5 eV on average, and was about as often too wide as too narrow.", "r²SCAN+U+rVV10 can choose the wrong magnetic order, or give one to a crystal that really has none."], "caution": "Some of these results are doubtful; see the notes after them.", "structure": {"cell": {"a": 6.674, "b": 6.151, "c": 12.075, "beta": 112.79}, "sites": [["K", "4e", 0.228, 0.1384, 0.3159], ["Co", "2a", 0, 0, 0], ["H", "4e", 0.1968, 0.6582, 0.3625], ["H", "4e", 0.2104, 0.6956, 0.9773], ["H", "4e", 0.3112, 0.1829, 0.574], ["H", "4e", 0.4315, 0.094, 0.1087], ["C", "4e", 0.2593, 0.6436, 0.1759], ["O", "4e", 0.1084, 0.727, 0.4033], ["O", "4e", 0.1235, 0.6975, 0.6508], ["O", "4e", 0.3009, 0.1619, 0.0487], ["O", "4e", 0.3169, 0.5484, 0.2782], ["O", "4e", 0.337, 0.5781, 0.0988]], "relaxed_in": "r²SCAN+U+rVV10 (U = 2.3 eV on Co)", "starting_structure": "a measured one from the Crystallography Open Database"}, "values": {"infrared_active_lines": 69, "strongest_line_cm-1": 2851, "its_intensity_km_per_mol": 4009, "total_intensity_km_per_mol": 26445, "highest_polar_longitudinal_frequency_cm-1": 3411, "lines": [{"frequency_cm-1": 56, "symmetry": "Au (∥ b)", "relative_intensity": 0, "raman_active": false, "kinetic_energy": "O 41%, K 30%, Co 25%"}, {"frequency_cm-1": 59, "symmetry": "Ag", "relative_intensity": null, "raman_active": true, "kinetic_energy": "O 68%, K 19%"}, {"frequency_cm-1": 78, "symmetry": "Ag", "relative_intensity": null, "raman_active": true, "kinetic_energy": "O 52%, K 38%"}, {"frequency_cm-1": 79, "symmetry": "Bu (⊥ b)", "relative_intensity": 0, "raman_active": false, "kinetic_energy": "O 56%, Co 35%"}, {"frequency_cm-1": 81, "symmetry": "Bg", "relative_intensity": null, "raman_active": true, "kinetic_energy": "K 59%, O 33%"}, {"frequency_cm-1": 86, "symmetry": "Bg", "relative_intensity": null, "raman_active": true, "kinetic_energy": "O 82%"}, {"frequency_cm-1": 97, "symmetry": "Ag", "relative_intensity": null, "raman_active": true, "kinetic_energy": "O 50%, K 44%"}, {"frequency_cm-1": 102, "symmetry": "Au (∥ b)", "relative_intensity": 0, "raman_active": false, "kinetic_energy": "K 54%, O 37%"}, {"frequency_cm-1": 103, "symmetry": "Bg", "relative_intensity": null, "raman_active": true, "kinetic_energy": "K 61%, O 36%"}, {"frequency_cm-1": 104, "symmetry": "Ag", "relative_intensity": null, "raman_active": true, "kinetic_energy": "K 88%"}, {"frequency_cm-1": 107, "symmetry": "Bu (⊥ b)", "relative_intensity": 2, "raman_active": false, "kinetic_energy": "K 48%, O 42%"}, {"frequency_cm-1": 112, "symmetry": "Au (∥ b)", "relative_intensity": 0, "raman_active": false, "kinetic_energy": "K 44%, O 34%, Co 18%"}, {"frequency_cm-1": 118, "symmetry": "Au (∥ b)", "relative_intensity": 0, "raman_active": false, "kinetic_energy": "O 46%, Co 33%, K 18%"}, {"frequency_cm-1": 120, "symmetry": "Bg", "relative_intensity": null, "raman_active": true, "kinetic_energy": "K 70%, O 28%"}, {"frequency_cm-1": 122, "symmetry": "Bu (⊥ b)", "relative_intensity": 0, "raman_active": false, "kinetic_energy": "K 51%, O 40%"}, {"frequency_cm-1": 131, "symmetry": "Bu (⊥ b)", "relative_intensity": 1, "raman_active": false, "kinetic_energy": "K 64%, O 23%"}, {"frequency_cm-1": 134, "symmetry": "Ag", "relative_intensity": null, "raman_active": true, "kinetic_energy": "O 81%", "motion": "shifts H₂O groups"}, {"frequency_cm-1": 134, "symmetry": "Au (∥ b)", "relative_intensity": 0, "raman_active": false, "kinetic_energy": "O 63%, Co 19%"}, {"frequency_cm-1": 139, "symmetry": "Bu (⊥ b)", "relative_intensity": 0, "raman_active": false, "kinetic_energy": "O 38%, K 31%, Co 28%"}, {"frequency_cm-1": 143, "symmetry": "Au (∥ b)", "relative_intensity": 2, "raman_active": false, "kinetic_energy": "K 49%, O 29%, Co 19%"}, {"frequency_cm-1": 148, "symmetry": "Bg", "relative_intensity": null, "raman_active": true, "kinetic_energy": "O 67%, K 29%"}, {"frequency_cm-1": 151, "symmetry": "Ag", "relative_intensity": null, "raman_active": true, "kinetic_energy": "O 47%, K 46%"}, {"frequency_cm-1": 169, "symmetry": "Au (∥ b)", "relative_intensity": 0, "raman_active": false, "kinetic_energy": "O 53%, K 34%"}, {"frequency_cm-1": 169, "symmetry": "Ag", "relative_intensity": null, "raman_active": true, "kinetic_energy": "O 86%"}, {"frequency_cm-1": 172, "symmetry": "Bu (⊥ b)", "relative_intensity": 1, "raman_active": false, "kinetic_energy": "O 59%, Co 24%"}, {"frequency_cm-1": 176, "symmetry": "Bg", "relative_intensity": null, "raman_active": true, "kinetic_energy": "O 70%, K 22%"}, {"frequency_cm-1": 180, "symmetry": "Au (∥ b)", "relative_intensity": 0, "raman_active": false, "kinetic_energy": "O 64%, K 18%"}, {"frequency_cm-1": 181, "symmetry": "Bu (⊥ b)", "relative_intensity": 0, "raman_active": false, "kinetic_energy": "O 69%, K 20%"}, {"frequency_cm-1": 188, "symmetry": "Bg", "relative_intensity": null, "raman_active": true, "kinetic_energy": "O 64%, K 27%"}, {"frequency_cm-1": 191, "symmetry": "Ag", "relative_intensity": null, "raman_active": true, "kinetic_energy": "O 88%", "motion": "turns CO₃ groups"}, {"frequency_cm-1": 191, "symmetry": "Bg", "relative_intensity": null, "raman_active": true, "kinetic_energy": "O 77%"}, {"frequency_cm-1": 197, "symmetry": "Bu (⊥ b)", "relative_intensity": 5, "raman_active": false, "kinetic_energy": "O 56%, Co 22%"}, {"frequency_cm-1": 200, "symmetry": "Bg", "relative_intensity": null, "raman_active": true, "kinetic_energy": "O 93%", "motion": "turns CO₃ groups"}, {"frequency_cm-1": 201, "symmetry": "Ag", "relative_intensity": null, "raman_active": true, "kinetic_energy": "O 74%, K 21%"}, {"frequency_cm-1": 202, "symmetry": "Au (∥ b)", "relative_intensity": 1, "raman_active": false, "kinetic_energy": "O 72%, Co 16%"}, {"frequency_cm-1": 212, "symmetry": "Bu (⊥ b)", "relative_intensity": 0, "raman_active": false, "kinetic_energy": "O 79%, Co 16%"}, {"frequency_cm-1": 222, "symmetry": "Au (∥ b)", "relative_intensity": 0, "raman_active": false, "kinetic_energy": "O 80%", "motion": "turns CO₃ groups"}, {"frequency_cm-1": 222, "symmetry": "Ag", "relative_intensity": null, "raman_active": true, "kinetic_energy": "O 75%, K 18%"}, {"frequency_cm-1": 227, "symmetry": "Au (∥ b)", "relative_intensity": 0, "raman_active": false, "kinetic_energy": "O 67%, Co 22%"}, {"frequency_cm-1": 231, "symmetry": "Bg", "relative_intensity": null, "raman_active": true, "kinetic_energy": "O 89%", "motion": "shifts H₂O groups"}, {"frequency_cm-1": 235, "symmetry": "Bu (⊥ b)", "relative_intensity": 2, "raman_active": false, "kinetic_energy": "O 68%, Co 17%"}, {"frequency_cm-1": 238, "symmetry": "Bu (⊥ b)", "relative_intensity": 2, "raman_active": false, "kinetic_energy": "O 77%"}, {"frequency_cm-1": 250, "symmetry": "Au (∥ b)", "relative_intensity": 3, "raman_active": false, "kinetic_energy": "O 67%, Co 23%", "motion": "shifts H₂O groups"}, {"frequency_cm-1": 251, "symmetry": "Bg", "relative_intensity": null, "raman_active": true, "kinetic_energy": "O 87%"}, {"frequency_cm-1": 271, "symmetry": "Ag", "relative_intensity": null, "raman_active": true, "kinetic_energy": "O 92%"}, {"frequency_cm-1": 272, "symmetry": "Au (∥ b)", "relative_intensity": 0, "raman_active": false, "kinetic_energy": "O 84%", "motion": "shifts H₂O groups"}, {"frequency_cm-1": 276, "symmetry": "Ag", "relative_intensity": null, "raman_active": true, "kinetic_energy": "O 88%", "motion": "shifts H₂O groups"}, {"frequency_cm-1": 292, "symmetry": "Bu (⊥ b)", "relative_intensity": 0, "raman_active": false, "kinetic_energy": "O 87%", "motion": "shifts H₂O groups"}, {"frequency_cm-1": 296, "symmetry": "Bg", "relative_intensity": null, "raman_active": true, "kinetic_energy": "O 91%", "motion": "shifts H₂O groups"}, {"frequency_cm-1": 302, "symmetry": "Bu (⊥ b)", "relative_intensity": 0, "raman_active": false, "kinetic_energy": "O 64%, Co 30%"}, {"frequency_cm-1": 306, "symmetry": "Au (∥ b)", "relative_intensity": 0, "raman_active": false, "kinetic_energy": "O 74%, Co 20%"}, {"frequency_cm-1": 321, "symmetry": "Ag", "relative_intensity": null, "raman_active": true, "kinetic_energy": "O 88%", "motion": "shifts H₂O groups"}, {"frequency_cm-1": 324, "symmetry": "Bg", "relative_intensity": null, "raman_active": true, "kinetic_energy": "O 85%", "motion": "shifts H₂O groups"}, {"frequency_cm-1": 333, "symmetry": "Bu (⊥ b)", "relative_intensity": 7, "raman_active": false, "kinetic_energy": "O 87%", "motion": "shifts H₂O groups"}, {"frequency_cm-1": 333, "symmetry": "Ag", "relative_intensity": null, "raman_active": true, "kinetic_energy": "O 93%", "motion": "shifts H₂O groups"}, {"frequency_cm-1": 339, "symmetry": "Au (∥ b)", "relative_intensity": 2, "raman_active": false, "kinetic_energy": "O 76%", "motion": "shifts H₂O groups"}, {"frequency_cm-1": 352, "symmetry": "Bg", "relative_intensity": null, "raman_active": true, "kinetic_energy": "O 93%", "motion": "shifts H₂O groups"}, {"frequency_cm-1": 366, "symmetry": "Bu (⊥ b)", "relative_intensity": 0, "raman_active": false, "kinetic_energy": "O 70%, Co 25%", "motion": "shifts H₂O groups"}, {"frequency_cm-1": 376, "symmetry": "Bg", "relative_intensity": null, "raman_active": true, "kinetic_energy": "O 90%", "motion": "shifts H₂O groups"}, {"frequency_cm-1": 384, "symmetry": "Ag", "relative_intensity": null, "raman_active": true, "kinetic_energy": "O 90%", "motion": "shifts H₂O groups"}, {"frequency_cm-1": 389, "symmetry": "Au (∥ b)", "relative_intensity": 0, "raman_active": false, "kinetic_energy": "O 75%, Co 18%", "motion": "shifts H₂O groups"}, {"frequency_cm-1": 399, "symmetry": "Bu (⊥ b)", "relative_intensity": 1, "raman_active": false, "kinetic_energy": "O 73%, Co 18%", "motion": "shifts H₂O groups"}, {"frequency_cm-1": 399, "symmetry": "Au (∥ b)", "relative_intensity": 0, "raman_active": false, "kinetic_energy": "O 75%, Co 17%", "motion": "shifts H₂O groups"}, {"frequency_cm-1": 682, "symmetry": "Bg", "relative_intensity": null, "raman_active": true, "kinetic_energy": "O 54%, H 41%", "motion": "bends CO₃ groups"}, {"frequency_cm-1": 683, "symmetry": "Bu (⊥ b)", "relative_intensity": 2, "raman_active": false, "kinetic_energy": "H 60%, O 36%", "motion": "turns H₂O groups"}, {"frequency_cm-1": 693, "symmetry": "Au (∥ b)", "relative_intensity": 4, "raman_active": false, "kinetic_energy": "H 90%", "motion": "turns H₂O groups"}, {"frequency_cm-1": 695, "symmetry": "Ag", "relative_intensity": null, "raman_active": true, "kinetic_energy": "O 88%", "motion": "bends CO₃ groups"}, {"frequency_cm-1": 700, "symmetry": "Bu (⊥ b)", "relative_intensity": 3, "raman_active": false, "kinetic_energy": "O 82%", "motion": "bends CO₃ groups"}, {"frequency_cm-1": 702, "symmetry": "Au (∥ b)", "relative_intensity": 0, "raman_active": false, "kinetic_energy": "O 83%", "motion": "bends CO₃ groups"}, {"frequency_cm-1": 704, "symmetry": "Ag", "relative_intensity": null, "raman_active": true, "kinetic_energy": "O 55%, H 40%", "motion": "bends CO₃ groups"}, {"frequency_cm-1": 706, "symmetry": "Bg", "relative_intensity": null, "raman_active": true, "kinetic_energy": "O 86%", "motion": "bends CO₃ groups"}, {"frequency_cm-1": 710, "symmetry": "Au (∥ b)", "relative_intensity": 0, "raman_active": false, "kinetic_energy": "O 89%", "motion": "bends CO₃ groups"}, {"frequency_cm-1": 712, "symmetry": "Ag", "relative_intensity": null, "raman_active": true, "kinetic_energy": "H 62%, O 36%", "motion": "turns H₂O groups"}, {"frequency_cm-1": 725, "symmetry": "Bu (⊥ b)", "relative_intensity": 2, "raman_active": false, "kinetic_energy": "O 60%, H 36%", "motion": "bends CO₃ groups"}, {"frequency_cm-1": 729, "symmetry": "Bg", "relative_intensity": null, "raman_active": true, "kinetic_energy": "H 57%, O 41%", "motion": "turns H₂O groups"}, {"frequency_cm-1": 791, "symmetry": "Au (∥ b)", "relative_intensity": 0, "raman_active": false, "kinetic_energy": "H 79%", "motion": "turns H₂O groups"}, {"frequency_cm-1": 796, "symmetry": "Ag", "relative_intensity": null, "raman_active": true, "kinetic_energy": "H 83%", "motion": "turns H₂O groups"}, {"frequency_cm-1": 799, "symmetry": "Bg", "relative_intensity": null, "raman_active": true, "kinetic_energy": "H 81%", "motion": "turns H₂O groups"}, {"frequency_cm-1": 808, "symmetry": "Bu (⊥ b)", "relative_intensity": 1, "raman_active": false, "kinetic_energy": "H 93%", "motion": "turns H₂O groups"}, {"frequency_cm-1": 838, "symmetry": "Ag", "relative_intensity": null, "raman_active": true, "kinetic_energy": "H 45%, C 40%"}, {"frequency_cm-1": 838, "symmetry": "Bg", "relative_intensity": null, "raman_active": true, "kinetic_energy": "H 46%, C 42%"}, {"frequency_cm-1": 840, "symmetry": "Bu (⊥ b)", "relative_intensity": 4, "raman_active": false, "kinetic_energy": "C 51%, H 33%, O 16%", "motion": "bends CO₃ groups"}, {"frequency_cm-1": 850, "symmetry": "Au (∥ b)", "relative_intensity": 6, "raman_active": false, "kinetic_energy": "H 91%", "motion": "turns H₂O groups"}, {"frequency_cm-1": 850, "symmetry": "Bu (⊥ b)", "relative_intensity": 6, "raman_active": false, "kinetic_energy": "H 69%, C 21%", "motion": "turns H₂O groups"}, {"frequency_cm-1": 860, "symmetry": "Au (∥ b)", "relative_intensity": 0, "raman_active": false, "kinetic_energy": "C 57%, H 25%, O 18%", "motion": "bends CO₃ groups"}, {"frequency_cm-1": 874, "symmetry": "Bg", "relative_intensity": null, "raman_active": true, "kinetic_energy": "H 69%, C 19%", "motion": "turns H₂O groups"}, {"frequency_cm-1": 877, "symmetry": "Ag", "relative_intensity": null, "raman_active": true, "kinetic_energy": "H 64%, C 25%", "motion": "turns H₂O groups"}, {"frequency_cm-1": 943, "symmetry": "Ag", "relative_intensity": null, "raman_active": true, "kinetic_energy": "H 88%", "motion": "turns H₂O groups"}, {"frequency_cm-1": 947, "symmetry": "Au (∥ b)", "relative_intensity": 2, "raman_active": false, "kinetic_energy": "H 89%", "motion": "turns H₂O groups"}, {"frequency_cm-1": 947, "symmetry": "Bu (⊥ b)", "relative_intensity": 3, "raman_active": false, "kinetic_energy": "H 86%", "motion": "turns H₂O groups"}, {"frequency_cm-1": 952, "symmetry": "Bg", "relative_intensity": null, "raman_active": true, "kinetic_energy": "H 87%", "motion": "turns H₂O groups"}, {"frequency_cm-1": 995, "symmetry": "Bu (⊥ b)", "relative_intensity": 12, "raman_active": false, "kinetic_energy": "H 91%", "motion": "turns H₂O groups"}, {"frequency_cm-1": 996, "symmetry": "Au (∥ b)", "relative_intensity": 4, "raman_active": false, "kinetic_energy": "H 88%", "motion": "turns H₂O groups"}, {"frequency_cm-1": 998, "symmetry": "Ag", "relative_intensity": null, "raman_active": true, "kinetic_energy": "H 91%", "motion": "turns H₂O groups"}, {"frequency_cm-1": 999, "symmetry": "Bg", "relative_intensity": null, "raman_active": true, "kinetic_energy": "H 89%", "motion": "turns H₂O groups"}, {"frequency_cm-1": 1078, "symmetry": "Bu (⊥ b)", "relative_intensity": 1, "raman_active": false, "kinetic_energy": "O 86%", "motion": "stretches C–O symmetrically"}, {"frequency_cm-1": 1078, "symmetry": "Ag", "relative_intensity": null, "raman_active": true, "kinetic_energy": "O 84%, H 16%", "motion": "stretches C–O symmetrically"}, {"frequency_cm-1": 1082, "symmetry": "Bg", "relative_intensity": null, "raman_active": true, "kinetic_energy": "O 82%, H 17%", "motion": "stretches C–O symmetrically"}, {"frequency_cm-1": 1084, "symmetry": "Au (∥ b)", "relative_intensity": 0, "raman_active": false, "kinetic_energy": "O 84%, H 15%", "motion": "stretches C–O symmetrically"}, {"frequency_cm-1": 1132, "symmetry": "Bg", "relative_intensity": null, "raman_active": true, "kinetic_energy": "H 86%", "motion": "turns H₂O groups"}, {"frequency_cm-1": 1132, "symmetry": "Ag", "relative_intensity": null, "raman_active": true, "kinetic_energy": "H 84%, O 16%", "motion": "turns H₂O groups"}, {"frequency_cm-1": 1135, "symmetry": "Bu (⊥ b)", "relative_intensity": 9, "raman_active": false, "kinetic_energy": "H 84%", "motion": "turns H₂O groups"}, {"frequency_cm-1": 1145, "symmetry": "Au (∥ b)", "relative_intensity": 0, "raman_active": false, "kinetic_energy": "H 87%", "motion": "turns H₂O groups"}, {"frequency_cm-1": 1398, "symmetry": "Ag", "relative_intensity": null, "raman_active": true, "kinetic_energy": "C 72%, O 25%", "motion": "stretches C–O antisymmetrically"}, {"frequency_cm-1": 1417, "symmetry": "Au (∥ b)", "relative_intensity": 7, "raman_active": false, "kinetic_energy": "C 70%, O 26%", "motion": "stretches C–O antisymmetrically"}, {"frequency_cm-1": 1418, "symmetry": "Bu (⊥ b)", "relative_intensity": 55, "raman_active": false, "kinetic_energy": "C 72%, O 26%", "motion": "stretches C–O antisymmetrically"}, {"frequency_cm-1": 1420, "symmetry": "Bg", "relative_intensity": null, "raman_active": true, "kinetic_energy": "C 72%, O 27%", "motion": "stretches C–O antisymmetrically"}, {"frequency_cm-1": 1430, "symmetry": "Ag", "relative_intensity": null, "raman_active": true, "kinetic_energy": "C 71%, O 26%", "motion": "stretches C–O antisymmetrically"}, {"frequency_cm-1": 1437, "symmetry": "Au (∥ b)", "relative_intensity": 31, "raman_active": false, "kinetic_energy": "C 71%, O 26%", "motion": "stretches C–O antisymmetrically"}, {"frequency_cm-1": 1450, "symmetry": "Bu (⊥ b)", "relative_intensity": 51, "raman_active": false, "kinetic_energy": "C 71%, O 25%", "motion": "stretches C–O antisymmetrically"}, {"frequency_cm-1": 1526, "symmetry": "Bg", "relative_intensity": null, "raman_active": true, "kinetic_energy": "C 70%, O 28%", "motion": "stretches C–O antisymmetrically"}, {"frequency_cm-1": 1656, "symmetry": "Bu (⊥ b)", "relative_intensity": 4, "raman_active": false, "kinetic_energy": "H 95%", "motion": "bends H₂O groups"}, {"frequency_cm-1": 1657, "symmetry": "Au (∥ b)", "relative_intensity": 0, "raman_active": false, "kinetic_energy": "H 93%", "motion": "bends H₂O groups"}, {"frequency_cm-1": 1660, "symmetry": "Ag", "relative_intensity": null, "raman_active": true, "kinetic_energy": "H 95%", "motion": "bends H₂O groups"}, {"frequency_cm-1": 1660, "symmetry": "Bg", "relative_intensity": null, "raman_active": true, "kinetic_energy": "H 94%", "motion": "bends H₂O groups"}, {"frequency_cm-1": 1683, "symmetry": "Bu (⊥ b)", "relative_intensity": 4, "raman_active": false, "kinetic_energy": "H 93%", "motion": "bends H₂O groups"}, {"frequency_cm-1": 1684, "symmetry": "Ag", "relative_intensity": null, "raman_active": true, "kinetic_energy": "H 92%", "motion": "bends H₂O groups"}, {"frequency_cm-1": 1685, "symmetry": "Bg", "relative_intensity": null, "raman_active": true, "kinetic_energy": "H 93%", "motion": "bends H₂O groups"}, {"frequency_cm-1": 1685, "symmetry": "Au (∥ b)", "relative_intensity": 0, "raman_active": false, "kinetic_energy": "H 92%", "motion": "bends H₂O groups"}, {"frequency_cm-1": 2845, "symmetry": "Ag", "relative_intensity": null, "raman_active": true, "kinetic_energy": "H 92%", "motion": "stretches O–H"}, {"frequency_cm-1": 2851, "symmetry": "Bu (⊥ b)", "relative_intensity": 100, "raman_active": false, "kinetic_energy": "H 92%", "motion": "stretches O–H"}, {"frequency_cm-1": 2855, "symmetry": "Bg", "relative_intensity": null, "raman_active": true, "kinetic_energy": "H 93%", "motion": "stretches O–H"}, {"frequency_cm-1": 2903, "symmetry": "Au (∥ b)", "relative_intensity": 60, "raman_active": false, "kinetic_energy": "H 93%", "motion": "stretches O–H"}, {"frequency_cm-1": 3070, "symmetry": "Ag", "relative_intensity": null, "raman_active": true, "kinetic_energy": "H 94%", "motion": "stretches O–H"}, {"frequency_cm-1": 3070, "symmetry": "Bu (⊥ b)", "relative_intensity": 94, "raman_active": false, "kinetic_energy": "H 93%", "motion": "stretches O–H"}, {"frequency_cm-1": 3076, "symmetry": "Au (∥ b)", "relative_intensity": 30, "raman_active": false, "kinetic_energy": "H 94%", "motion": "stretches O–H"}, {"frequency_cm-1": 3086, "symmetry": "Bg", "relative_intensity": null, "raman_active": true, "kinetic_energy": "H 94%", "motion": "stretches O–H"}, {"frequency_cm-1": 3114, "symmetry": "Ag", "relative_intensity": null, "raman_active": true, "kinetic_energy": "H 93%", "motion": "stretches O–H"}, {"frequency_cm-1": 3125, "symmetry": "Au (∥ b)", "relative_intensity": 47, "raman_active": false, "kinetic_energy": "H 92%", "motion": "stretches O–H"}, {"frequency_cm-1": 3128, "symmetry": "Bu (⊥ b)", "relative_intensity": 11, "raman_active": false, "kinetic_energy": "H 94%", "motion": "stretches O–H"}, {"frequency_cm-1": 3131, "symmetry": "Bg", "relative_intensity": null, "raman_active": true, "kinetic_energy": "H 94%", "motion": "stretches O–H"}, {"frequency_cm-1": 3359, "symmetry": "Ag", "relative_intensity": null, "raman_active": true, "kinetic_energy": "H 94%", "motion": "stretches O–H"}, {"frequency_cm-1": 3368, "symmetry": "Bu (⊥ b)", "relative_intensity": 66, "raman_active": false, "kinetic_energy": "H 94%", "motion": "stretches O–H"}, {"frequency_cm-1": 3372, "symmetry": "Au (∥ b)", "relative_intensity": 2, "raman_active": false, "kinetic_energy": "H 94%", "motion": "stretches O–H"}, {"frequency_cm-1": 3384, "symmetry": "Bg", "relative_intensity": null, "raman_active": true, "kinetic_energy": "H 94%", "motion": "stretches O–H"}]}, "ground_state": {"method": "r²SCAN+U+rVV10", "program": "dft", "energy_above_hull_meV_per_atom": 0, "magnetic_order": "ferromagnetic", "kind_of_order_is_decided_in_this_method": false}, "notes_on_the_results": {"notes": ["The second strongest line, at 3070 cm⁻¹, is 94% as strong as the strongest, so a small error could make them change places.", "The Born charges, as means over directions and each element's atoms, are 1.19 for K, 2.10 for Co, 0.68 for H, 2.10 for C and −1.42 for O. A line's dipole needn't follow from the mean Born charges, since their principal values run from 0.22 to 1.63 for H, from 0.24 to 3.15 for C and from −2.60 to −0.67 for O.", "A proton lies in a short hydrogen bond, which harmonic vibrations describe poorly.", "The remaining notes are on the crystal's structure and ground state.", "The magnetic order is undecided, since the lowest states are too close to rank with confidence."]}, "run_times": {"this_property": ["r²SCAN+U+rVV10 finite-difference Γ-point phonons with their ground state (46 atoms, 24 k-points, spin-polarised): 34 min on 16 vCPUs (Intel Xeon).", "r²SCAN+U+rVV10 single point with Berry-phase polarisation, 70 runs (46 atoms, 32 k-points, spin-polarised): 23 to 90 s each on 16 vCPUs (Intel Xeon), summing to 53 min.", "HSE06 single point (46 atoms, 9 k-points, spin-polarised): 55 s on 16 vCPUs (Intel Xeon).", "HSE06 DFPT permittivity and Born charges with their ground state (46 atoms, 9 k-points, further k-points of its own for the field's response, spin-polarised): 7.3 min on 32 vCPUs (Intel Xeon).", "Together these used 27 vCPU-hours."]}}